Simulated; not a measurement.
{"formula": "Cu2ZnSiSe4", "space_group": "I-4", "property": "electric field gradients and quadrupole couplings", "method": {"name": "r²SCAN", "program": "dft", "known_error": "In our tests on 74 crystals, 83 quadrupole couplings of various elements lay typically 10% from the measured ones, and within 25% four times in five, though small ones can be far off."}, "notes": ["The gradients are for atoms at rest. Vzz is the tensor's principal value of largest size. A coupling is the size of eQVzz/h, for the isotope's tabulated quadrupole moment Q (Stone, IAEA, INDC(NDS)-0833, 2021). A site's number counts its element's sites in the structure's order.", "The remaining notes are on the crystal's structure and ground state.", "r²SCAN puts Cu's and Ag's filled d levels too high, so such a compound's gap is typically 0.6 to 1.1 eV too narrow, and can close."], "values": {"sites": {"Cu1": {"Vzz_1e21_V_per_m2": -0.95, "asymmetry": 0.0, "Vzz_axis": "along c", "isotope": "63Cu", "quadrupole_coupling_size_MHz": 5.06, "highest_NQR_line_MHz": 2.53}, "Cu2": {"Vzz_1e21_V_per_m2": 3.11, "asymmetry": 0.0, "Vzz_axis": "along c", "isotope": "63Cu", "quadrupole_coupling_size_MHz": 16.6, "highest_NQR_line_MHz": 8.28}, "Zn": {"Vzz_1e21_V_per_m2": -0.83, "asymmetry": 0.0, "isotope": "67Zn", "quadrupole_coupling_size_MHz": 2.44, "highest_NQR_line_MHz": 0.733}, "Si": {"Vzz_1e21_V_per_m2": 0.024, "asymmetry": 0.0}, "Se": {"Vzz_1e21_V_per_m2": 24.0, "asymmetry": 0.31}}}, "structure": {"cell": {"a": 5.56, "c": 10.938}, "sites": [["Cu", "2a", 0, 0, 0], ["Cu", "2c", 0, 0.5, 0.25], ["Zn", "2b", 0, 0, 0.5], ["Si", "2d", 0, 0.5, 0.75], ["Se", "8g", 0.2368, 0.2553, 0.8709]], "relaxed_in": "r²SCAN", "starting_structure": "a calculated one from the Materials Project"}, "ground_state": {"method": "r²SCAN", "program": "dft", "energy_above_hull_meV_per_atom": 0, "magnetic_order": "none"}, "notes_on_the_results": {"notes": ["By Löwdin's projections, Cu1's d orbitals hold 9.84 electrons, and dxy + dx²−y² − (dxz + dyz)/2 − dz² is −0.01, with z along the axis of Vzz; Cu2's d orbitals hold 9.85 electrons, and dxy + dx²−y² − (dxz + dyz)/2 − dz² is +0.02, with z along the axis of Vzz. These counts move charge from anions to cations, so they compare only between sites with like neighbours, and to about 0.03 electron. A positive imbalance makes Vzz more positive, but uneven p orbitals, which aren't counted, often outweigh it."]}, "run_times": {"this_property": ["r²SCAN single point with electric field gradients (8 atoms, 245 k-points): 12 s on 4 vCPUs (AMD EPYC).", "r²SCAN single point (8 atoms, 245 k-points): 16 s on 4 vCPUs (AMD EPYC).", "Together these used 1.9 vCPU-minutes."]}}